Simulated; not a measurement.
{"formula": "Pd6Ge2S", "space_group": "P-62m", "property": "optical response and colour of a metal", "method": {"name": "r²SCAN", "program": "dft", "known_error": "In our tests on 21 metals, its reflectance near 633 nm missed the measured one by 4 percentage points in the median, but by 19 to 28 in copper, TiN and AuAl₂, and in an earlier test by 38 in VN."}, "notes": ["The spectrum is that of independent particles, without local fields or spin–orbit coupling. The free electrons' damping isn't calculated, but taken as 0.1 eV. The transitions between bands are smeared by 0.1 eV, and their lifetimes, which would smooth peaks and dips, are left out.", "A reflectance is a flat surface's at normal incidence, and the colour is that of its mirror reflection in daylight. They and ε are means over polarisations. The film is free-standing and has that mean ε, and the sunlight is AM1.5G. The sphere is far smaller than the wavelength, and a value for a range is a mean over photon energy.", "The lowest plasmon is taken as the first energy at which ε₁ rises through zero with an ε₂ under 2, or under 5 if that zero is sharp. The strongest peak of energy loss can lie far higher. Over 8 eV ε₁ often grazes zero, so the plasmon can be many eV wide, and another zero could have counted. Its energy hasn't been tested against measurement."], "structure": {"cell": {"a": 6.857, "c": 3.309}, "sites": [["Pd", "3f", 0.2833, 0, 0], ["Pd", "3g", 0.6163, 0, 0.5], ["Ge", "2c", "1/3", "2/3", 0], ["S", "1b", 0, 0, 0.5]], "relaxed_in": "r²SCAN", "starting_structure": "a calculated one from the Alexandria database"}, "values": {"unscreened_plasma_energy_of_free_electrons_eV": 3.89, "polarisation_of_plasmon_and_onset": "none, as they are those of the mean ε", "lowest_plasmon_eV": 15.32, "interband_onset_eV": null, "reflectance_percent": {"450 nm": 52, "550 nm": 55, "633 nm": 61, "650 nm": 60}, "permittivity_at_633_nm": {"ε1": -5.5, "ε2": 24}, "interband_ε2": {"0.5 eV": 92, "0.75 eV": 38, "1 eV": 31, "1.25 eV": 27, "1.5 eV": 24, "2 eV": 22, "3 eV": 10, "5 eV": 6.8}, "plasmonic_quality_−ε1/ε2_at_633_nm": 0.23, "colour_CIELAB": {"L*": 80, "a*": 3, "b*": 4, "C*": 5}, "sunlight_absorbed_by_an_opaque_piece_percent": 41, "daylight_through_a_10_nm_film_percent": 26, "width_of_hyperbolic_range_eV": 0.0, "absorption_of_a_small_sphere_in_water_um2_per_um3": {"400 to 700 nm": 18, "700 to 1350 nm": 5.6}, "mean_interband_ε2_from_800_to_2500_nm": 38}, "ground_state": {"method": "r²SCAN", "program": "dft", "energy_above_hull_meV_per_atom": 95, "magnetic_order": "none"}, "notes_on_the_results": {"notes": ["The free electrons' plasma energy is 3.89 eV (3.8 across c and 4.0 along c). The mean ε₁ first rises through zero at 1.63 eV, but with an ε₂ of 23 that is too damped to count as a plasmon. The lowest zero that is sharp, or has little loss, is the plasmon at 15.32 eV.", "The mean ε₂ of the transitions between bands is already over 1 at 0.3 eV, the lowest energy that is looked at, so no onset is given. A clear window, in which it stays under 1 just above the plasmon, is looked for only where the plasmon lies under 5 eV.", "At 633 nm, depending on the polarisation, it reflects 63% across c and 57% along c, a contrast of 6 points.", "The absorption of a small sphere of it in water has no strong, clear peak between 0.5 and 5 eV, but rises to 64 μm² per μm³ by 5 eV. The sphere's plasmon needs ε₁ near −3.5 and a small ε₂.", "From 4.06 eV to 5.29 eV, ε₁ is negative for one polarisation and positive for another, and that is the widest of several such stretches. But to count as hyperbolic it has to be larger in size than ε₂ in both, and no such range is 0.05 eV wide. Within that stretch it comes nearest at 4.76 eV, where ε is −1.0 + 7.5i across c and 1.2 + 6.3i along c."]}, "run_times": {"this_property": ["r²SCAN single point with independent-particle optics (9 atoms, 637 k-points, 145 bands, k·p interpolation between the k-points): 81 s on 4 vCPUs (AMD EPYC)."]}}